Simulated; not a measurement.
{"fragment": "TiBr4", "formula": "TiBr4", "covered_by": "N(CH3)2*, 5 in the cell, or 3.7 a nm²", "face": "C54-TiSi₂(111)", "about": "Part of a network of reactions for the thermal atomic layer deposition of TiSi2 on itself. The slab was cut from the crystal at rev-vdW-DF2's lattice (a = 4.805, b = 8.267, c = 8.541 Å), and is 6.9 Å thick, with its lowest 42% of atoms held and Si outermost. In rev-vdW-DF2 it had the lowest surface energy of 26 endings of 9 low-index faces that aren't polar, each in its smallest cell, at chemical potentials midway between those of the film's equilibria with its two neighbouring solids. In rev-vdW-DF2's tests of this slab with Cl, CO and an adatom, a finer k-mesh than the energies' moved an energy of adsorption by up to 0.01 eV (1.1%), a wider cell (where the site was the same) by 0.006 eV (0.5%), and more held layers by 0.04 eV (3.5%), where the percentages are of those energies' mean size. The film is taken to be this form of the crystal, though it may grow in another, or be amorphous.", "method": "Plane-wave PAW DFT in our DFT code. rev-vdW-DF2 made the structures and vibrations, from starts that learned potentials proposed, and r²SCAN+rVV10, optB88-vdW and RPBE are single points on those structures. optB88-vdW is close kin to rev-vdW-DF2, so their agreement shows little. RPBE has no dispersion, so it binds large fragments too weakly, to the slab and to each other. A star marks what is adsorbed. Energies are electronic, with no zero-point energy unless they say so. PET-MAD ran with D3 dispersion. The slab is Ti24Si48, with its lowest 30 atoms held, in a cell of 1.36 nm² by 27.5 Å, with a dipole correction. Its k-mesh is 2×2 shifted for structures and 3×3 for energies, which are extrapolated from a Gaussian smearing of 0.2 eV. Each energy had a search for lower electronic states. rev-vdW-DF2's also tested for a magnet, and the other methods have spin only where it found one. In a bond or a structure the slab's atoms are marked (s) and the layer's (l), and z is from the slab's highest atom under the layer alone. Atoms count as bonded within 1.22 times the sum of their covalent radii plus 0.1 Å, and hollows of different stacking aren't told apart. Wavenumbers are with the slab held still, so by the reduced mass the stretch of a bond to one of its atoms is too low, by up to about half where that atom is much the lighter. The layer is held still too, so the stretch of a heavy atom's bond to one of its light atoms can be several times too low. The layer's copies are spectators, and whatever the equation names is added to them. Every structure has that same count, which stay whole on the slab but are arranged anew, and its energy is taken against the layer alone, as its own search arranged it, which needn't be the lowest way. What is added can squeeze the spectators into the rest of a small cell, which can cost more than on a wide face at this coverage. Only a metal atom that is added, bare or in a complex, may bond to spectators, and not if one of its ligands is their like. Any other bond to one counts as another species, and so as another step. Whether such a layer would form, or last at a process's temperature, isn't tested here.", "the_layer_alone_in_rev-vdW-DF2": {"copies_by_their_bonds": {"N to 1 Si and 1 Ti": 3, "N to 1 Si": 2}}, "known_errors": ["Against 9 binding energies of H, O and small molecules on Ru, Rh and Ir, derived from measurements, the mean absolute error was 0.33 eV (29% of the mean size) in rev-vdW-DF2, 0.49 (43%) in r²SCAN+rVV10, 0.33 (29%) in optB88-vdW and 0.29 (25%) in RPBE. In rev-vdW-DF2, all of them were too strong. RPBE's error is mostly that of NH₃ and two alkanes, which it binds too weakly or not at all. In rev-vdW-DF2, 7 differences between them of over 0.2 eV (0.61 on average) were 25% off, and 100% had the right sign. So rev-vdW-DF2 missed our pass mark (0.2 eV and 25%, with differences under 50% off and 85% right in sign). Trends between faces are barely tested. No measured case had a halogen, a precursor or a large ligand, or was on Mo or a compound.", "In all 26 whole reactions that were checked against tabulated enthalpies (of metal halides, carbonyls and RuO₄), all four methods put the way from the gaseous precursor to the film too far uphill, by a mean 1.6 to 1.9 eV a molecule (47% to 57% of the mean size). Their spread doesn't show this error, and how it's shared among the steps is unknown.", "That check is of clean faces. Among spectators only two values were checked, water's binding among O on Ru and CO's barrier to burning among O on Rh (with 0.44 of a layer, against the measured 0.5), and the mean absolute error was 0.18 eV (20% of the mean size) in rev-vdW-DF2, 0.33 (37%) in r²SCAN+rVV10, 0.18 (21%) in optB88-vdW and 0.27 (30%) in RPBE. These are too few for a pass.", "A lower arrangement may exist. A fragment that is no step's reactant has seldom had such a start.", "Of 161 random states and tops on covered faces, a search twice as long from another seed found one lower by over 0.1 eV for 29 (18%), by 1.12 eV at most, and only a higher one for 25. It found one for 1 of the 2 that had none.", "In 14 random cases with no spin in the narrower cells, VASP's r²SCAN+rVV10 gave the saddles' heights over their two ends within 0.008 eV of this program's on average (1.0% of their mean size), and 0.04 eV at worst."], "search": "The learned potential PET-MAD relaxed 56 starts, and then 64 changes to the lowest. The starts brought the free molecule down onto the layer or into a hole in it, or took its poses from the clean face, so a lower form may lie behind a barrier. Some were set aside, as one of the slab's atoms left its site (2 starts); it broke up (1 start). Another learned potential relaxed the lowest again. DFT relaxed 5 of the proposed structures.", "reaction": "TiBr4(g) → TiBr4*", "its_energy_eV": {"covered": {"rev-vdW-DF2": -0.71, "r²SCAN+rVV10": -0.82, "optB88-vdW": -0.91, "RPBE": 0.01, "range": "0.92 eV, 150% of their mean size (0.20 eV without RPBE)", "signs": "too near zero to tell"}, "clean": {"rev-vdW-DF2": -0.99, "r²SCAN+rVV10": -0.97, "optB88-vdW": -0.98, "RPBE": 0.54}}, "rise_from_the_clean_face_eV": {"rev-vdW-DF2": 0.28, "r²SCAN+rVV10": 0.15, "optB88-vdW": 0.07, "RPBE": -0.53, "range": "0.81 eV, 315% of their mean size (0.21 eV without RPBE)", "signs": "differ, but only by RPBE's"}, "entrance": {"about": "A rough estimate of what it costs to get through the layer. PET-MAD pressed the molecule through the layer onto the slab and lifted it off in several ways, and DFT relaxed only the highest point of the lowest one or two, with the height of its centre held and springs that keep its bonds from stretching far, which can raise it. A point whose layer then moved by over 0.8 Å is passed over, so the easiest way in may be lower. It lay 2.8 Å from the slab. That is no saddle, it includes any rearranging of the layer, and the factor has no entropy. In rev-vdW-DF2 it takes 0.6 eV/Å to hold it there, so it's on a steep slope, and the top lies elsewhere. The layer moved by up to 0.3 Å in that relaxation, so a point further in may lie higher.", "above_the_free_molecule_eV": {"rev-vdW-DF2": 0.41, "r²SCAN+rVV10": 0.24, "optB88-vdW": 0.2, "RPBE": 2.51, "range": "2.31 eV, 275% of their mean size (0.21 eV without RPBE)", "signs": "agree"}, "°C": [200, 300, 400], "log10_Boltzmann_factor": {"rev-vdW-DF2": [-4.3, -3.6, -3.1], "r²SCAN+rVV10": [-2.6, -2.1, -1.8], "optB88-vdW": [-2.2, -1.8, -1.5], "RPBE": [-26.8, -22.1, -18.8], "range": [24.6, 20.3, 17.3], "range_without_RPBE": [2.1, 1.8, 1.6]}}, "in_rev-vdW-DF2": {"bonded": "it lies clear of the slab", "bonded_on_the_clean_face": "Ti to 2 Si and 1 Ti; Br to 1 Ti (×2)", "bonds_to_the_slab_Å": "none, and the nearest contact is 3.93 Å", "own_bonds_Å": {"Ti1–Br2": 2.38, "Ti1–Br3": 2.37, "Ti1–Br4": 2.38, "Ti1–Br5": 2.35}, "bader_charge_e": -0.37, "bader_charges_e": {"Ti1": 1.7, "Br2": -0.53, "Br3": -0.52, "Br4": -0.53, "Br5": -0.49}, "work_function_eV": {"the_layer_alone": 3.29, "with_it": 4.56}, "moment_of_the_cell_μB": 0.41, "wavenumbers_cm-1": "10 14 20 24 27 34 61 64 79 80 83 197 343 349 367", "to_the_nearest_spectators_Å": ["Br4–H(l) 2.94", "Br2–H(l) 3.00", "Br4–H(l) 3.11"], "structure_Å": "Ti1 0.00 0.00 5.36; Br2 -1.39 1.87 4.87; Br3 -1.34 -1.94 5.53; Br4 1.53 -0.31 3.57; Br5 1.19 0.38 7.35; H(l) 0.28 -2.78 2.56; H(l) 0.47 2.83 2.71; H(l) -1.17 0.03 2.06"}, "notes": ["TiBr4* is bound differently on the clean face (Ti to 2 Si and 1 Ti; Br to 1 Ti (×2)), so the two faces' values are of unlike states."], "doubts": ["Some of these results are doubtful; see the notes after them."], "notes_on_the_results": {"doubts": ["In rev-vdW-DF2 1 of 5 starts of TiBr4* didn't stay as they were. The lowest of those moved an atom of the surface by 2.0 Å, 1.09 eV above the given state.", "In rev-vdW-DF2 1 of 5 starts of TiBr4* on the clean face didn't stay as they were. The lowest of those became TiBr3* + Br*, 0.01 eV below the given state, which may be short-lived."]}, "run_times": ["a search for a fragment's layers with the learned potential PET-MAD (180 atoms): 5,243 s on 16 vCPUs (AMD EPYC).", "anneals by molecular dynamics, and relaxations with a learned potential, and not DFT (117 atoms): 127 s on one shared H100.", "relaxations with a learned potential, and not DFT, 2 runs (117 to 122 atoms): 2 to 3 s each on one shared H100.", "rev-vdW-DF2 relaxation of a slab in our DFT code, 9 runs (117 to 122 atoms): 136 to 818 s each on 16 vCPUs (AMD EPYC, Intel Xeon).", "rev-vdW-DF2 single point on a slab in our DFT code, with a search for lower electronic states, 5 runs (117 to 122 atoms): 24 to 464 s each on 16 vCPUs (AMD EPYC, Intel Xeon).", "a search for a fragment's poses with the learned potential PET-MAD (77 atoms): 675 s on 16 vCPUs (AMD EPYC).", "a search for a fragment's poses among spectators with the learned potential PET-MAD (122 atoms): 2,127 s on 16 vCPUs (Intel Xeon).", "r²SCAN+rVV10 single point on a slab in our DFT code, with a search for lower electronic states, 3 runs (117 to 122 atoms): 179 to 306 s each on 16 vCPUs (AMD EPYC, Intel Xeon).", "optB88-vdW single point on a slab in our DFT code, with a search for lower electronic states, 3 runs (117 to 122 atoms): 63 to 151 s each on 16 vCPUs (AMD EPYC, Intel Xeon).", "RPBE single point on a slab in our DFT code, with a search for lower electronic states, 3 runs (117 to 122 atoms): 41 to 59 s each on 16 vCPUs (AMD EPYC, Intel Xeon).", "rev-vdW-DF2 single point on a slab in our DFT code, with a search for lower electronic states (122 atoms): 217 s on 32 vCPUs (Intel Xeon).", "rev-vdW-DF2 force constants of an adsorbate by finite differences in our DFT code (122 atoms): 2,279 s on 16 vCPUs (Intel Xeon).", "r²SCAN+rVV10 single point on a slab in our DFT code, with a search for lower electronic states (122 atoms): 394 s on 32 vCPUs (Intel Xeon).", "optB88-vdW single point on a slab in our DFT code, with a search for lower electronic states (122 atoms): 160 s on 32 vCPUs (AMD EPYC).", "RPBE single point on a slab in our DFT code, with a search for lower electronic states (122 atoms): 109 s on 32 vCPUs (AMD EPYC).", "rev-vdW-DF2 relaxation with a molecule's height held in our DFT code, with the learned potential PET-MAD choosing the steps (122 atoms): 156 s on 16 vCPUs (Intel Xeon)."]}